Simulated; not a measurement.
{"formula": "YbBr2", "space_group": "Pnnm", "property": "refractive index and optical absorption", "method": {"name": "r²SCAN with spin–orbit coupling, by independent particles, with the shift that would give HSE06's gap without the coupling, and without excitons, local fields or phonons", "program": "dft", "known_error": "We have no test on compounds of ytterbium, and in our tests on 54 other crystals with direct gaps over 1.2 eV, it missed the refractive index measured below the gap by 3% on average."}, "notes": ["Each transition is smeared by 0.1 eV, which limits how well an onset is placed.", "HSE06 puts ytterbium's filled 4f levels too high, so a gap that starts from them is too narrow, and far too narrow with the coupling.", "The remaining notes are on the crystal's structure and ground state.", "r²SCAN binds trivalent Yb too weakly, by about 0.6 eV for each Yb atom beyond its usual error, and divalent YbCl₂ by 0.4, in our tests against measurement.", "r²SCAN puts ytterbium's filled 4f states too high, so the real gap may be much wider than r²SCAN's.", "With spin–orbit coupling a gap in r²SCAN+rVV10 is usually too narrow, so it needn't be nearer the real one than the gap without."], "caution": "Some of these results are doubtful; see the notes after them.", "values": {"refractive_index_at_long_wavelengths": 1.89, "electronic_permittivity": 3.55, "refractive_index_at_589_nm": 1.98, "refractive_index_at_589_nm_by_polarisation": {"along a": 1.93, "along b": 1.96, "along c": 2.04}, "birefringence_at_long_wavelengths": 0.072, "birefringence_at_589_nm": 0.115, "abbe_number": null, "onset_of_direct_absorption_at_1_per_μm_eV": 2.65, "onset_above_band_gap_eV": 0.03, "onset_of_direct_absorption_at_10_per_μm_eV": 3.14, "direct_absorption_at_589_nm_per_μm": 0, "efficiency_of_an_ideal_solar_cell_0.5_μm_thick_by_direct_absorption_percent": 9.5}, "structure": {"cell": {"a": 6.481, "b": 6.925, "c": 4.243}, "sites": [["Yb", "2a", 0, 0, 0], ["Br", "4g", 0.2519, 0.3437, 0]], "relaxed_in": "r²SCAN+rVV10", "starting_structure": "a calculated one from the Materials Project"}, "ground_state": {"method": "r²SCAN+rVV10", "program": "dft", "energy_above_hull_meV_per_atom": 16, "magnetic_order": "none"}, "notes_on_the_results": {"notes": ["The shift to HSE06's gap, of 2.14 eV, is probably set by d or f levels. It would then be false for the other transitions, and this spectrum far from the real one.", "Every transition is moved up by 2.14 eV, which without the coupling would make the least direct gap 3.18 eV, as in HSE06. The coupling narrows r²SCAN's least direct gap by 0.56 eV, to 0.49 eV, which the shift makes 2.62 eV. It narrows r²SCAN's band gap by 0.56 eV, and the same change turns the 3.18 eV in HSE06 into 2.62 eV.", "The polarisations' onsets lie close together: their spread, from where one reaches 1 per μm to where all do, is 0.04 eV.", "Up to 10 eV, the mean ε₂, smoothed by 0.1 eV, has a peak of 1.6 at 3.4 eV.", "The mean index rises by 0.1318 from 656 to 486 nm, for an Abbe number of 7.4, which doesn't count, since the crystal absorbs at or near those wavelengths.", "Sunlight (AM1.5G) offers 4.8 mA/cm² above the band gap of 2.62 eV, of which a film 500 nm thick on a mirror, with no reflection at its front, absorbs 4.4. With only the radiative loss of a perfect absorber with that gap, a film's efficiency would be 9.5%. That is as uncertain as the absorption near the edge.", "Without the coupling, by the same functional and shift, absorption would reach 1 per μm at 3.22 eV, which is 0.04 eV above its band gap of 3.18 eV; the index at 589 nm would be 1.91; the Abbe number would be 17.0; a film's efficiency would be 2.7%.", "The shift exceeds the unshifted direct gap with the coupling, so the strength of the absorption near the edge is uncertain. r²SCAN misplaces the f levels of Yb, so the transitions from or to them are unreliable.", "The remaining notes are on the crystal's structure and ground state.", "The crystal lies 16 meV per atom above another structure of this formula, one built by analogy with a form of YbI₂, in space group P-3m1."]}, "run_times": {"this_property": ["r²SCAN single point, 2 runs (6 atoms): 6 s (54 k-points) and 10 s (192 k-points) on 4 vCPUs (AMD EPYC).", "r²SCAN single point with band energies, 2 runs (6 atoms, 54 k-points): 7 s (bands at 4 k-points) and 10 s (bands at 87 k-points) on 4 vCPUs (AMD EPYC).", "HSE06 single point with band energies (6 atoms, 108 k-points, bands at 7 k-points): 98 s on 16 vCPUs (AMD EPYC).", "r²SCAN+SOC single point with band energies (6 atoms, 54 k-points, with a search for the band edges over many further k-points): 8 s on 16 vCPUs (AMD EPYC).", "r²SCAN+SOC single point with independent-particle optics (6 atoms, 250 k-points, 6,750-point k-mesh for the optics, 88 empty bands): 20 min on 32 vCPUs (AMD EPYC).", "r²SCAN single point with independent-particle optics (6 atoms, 250 k-points, 6,750-point k-mesh for the optics, 82 bands): 49 s on 16 vCPUs (AMD EPYC).", "r²SCAN single point with independent-particle optics (6 atoms, 90 k-points, 45-point k-mesh for the optics, 82 bands, k·p interpolation between the k-points): 44 s on 4 vCPUs (AMD EPYC).", "Together these used 11 vCPU-hours."]}}